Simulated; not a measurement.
{"formula": "MgZnSeS", "space_group": "P3m1", "property": "point defect", "of": {"defect": "Li on Mg's site"}, "method": {"name": "r²SCAN supercell at one k-point, searched from several starting structures in PBEsol, corrected for its size, and set against HSE06's band edges", "program": "VASP 6.6.1, with our DFT code for the band edges and the permittivity, and pydefect 0.10.1 for the correction", "known_error": "Twenty-four acceptors' levels were 0.26 eV from measured ones on average, and mostly too deep, and localised holes were up to 0.8 eV too deep; formation energies were 0.5 eV off for Schottky and Frenkel pairs, nearly all in halides, and a like calculation of neutral oxygen vacancies was 0.8 eV off."}, "notes": ["Charges from +3 to −1 were calculated, in a supercell of 48 atoms whose images lie 10.4 Å apart. There, at one mean-value k-point, away from Γ, VASP relaxed 18 defect structures with PBEsol, and then, with r²SCAN, the best at each charge that the defect held. A relaxation stops, often at its first step in the second functional, once it is predicted to gain under 4 meV more in the first or 8 meV in the second, and that gain is counted. One that runs out of steps may have up to 50 meV left. The size correction (after Kumagai and Oba) uses a static permittivity of 7.8 to 8.2 by axis.", "The remaining notes are on the crystal's structure and ground state.", "The gap in r²SCAN is typically 20 to 30% too narrow, by our tests."], "caution": "Some of these results are doubtful; see the notes after them.", "values": {"host_band_gap_eV": 2.86, "stable_charges": [0, -1], "further_charges_may_be_stable": true, "transition_levels": [{"charges": "0/-1", "above_valence_band_eV": 0.86, "below_conduction_band_eV": 2.0, "kind": "hole localised at the defect"}], "formation_energy_with_fermi_level_at_valence_band_top_eV": {"+1": 0.82, "0": 0.75, "-1": 1.61}, "formation_energy_with_fermi_level_in_mid_gap_eV": 0.18, "growth_for_these_energies": {"favours_the_defect": "most", "chemical_potentials_from_elements_at_0_K_eV": {"Li": -2.14, "Mg": -3.09}, "in_equilibrium_with": ["the phases into which the crystal would decompose, in its place", "elemental Se", "solid MgS from the Materials Project", "solid ZnSe from the Materials Project", "solid Li₂Se from the Materials Project", "solid ZnS from the Materials Project"]}, "unpaired_electrons": {"0": 1, "-1": 0}, "capture_of_a_carrier": {"charge_before": 0, "captures": "electron", "zero_phonon_line_eV": 2.0, "relaxation_energy_eV": 0.5, "mean_phonon_energy_meV": 32, "huang_rhys_factor": 15.5, "classical_barrier_to_nonradiative_capture_eV": 1.14, "emission_peak_if_radiative_eV": 1.51, "emission_width_at_300_K_eV": 0.4}}, "structure": {"cell": {"a": 3.995, "c": 6.586}, "sites": [["Mg", "1a", 0, 0, 0], ["Zn", "1b", "1/3", "2/3", 0.4793], ["Se", "1b", "1/3", "2/3", 0.8512], ["S", "1a", 0, 0, 0.3727]], "relaxed_in": "r²SCAN", "starting_structure": "a calculated one from the Open Quantum Materials Database"}, "ground_state": {"method": "r²SCAN", "program": "our DFT code", "energy_above_hull_meV_per_atom": 86, "magnetic_order": "none"}, "notes_on_the_results": {"notes": ["Aligned by the mean electrostatic potential, HSE06's valence-band top lies 0.37 eV below r²SCAN's, and its conduction-band bottom 0.18 eV above r²SCAN's, whose gap is 2.31 eV with the supercell's settings. Unless it is said below, a deep level stays put while those edges move, so its depth changes by that edge's shift.", "At the level (0/−1) the hole is localised on a pair of Se that were 3.82 Å apart. Its energy is taken from the orbital that it empties, in the distorted cell with that orbital filled, since r²SCAN would spread it out, and moves with the valence-band top from r²SCAN to HSE06. It isn't known whether the defect can turn positive, since no starting structure put a second hole into the first one's distortion.", "At a charge of −1, it has 1 S at 2.39 Å and 3 Se at 2.43 Å, where Mg had 1 S at 2.45 Å and 3 Se at 2.51 Å. At a charge of 0 the defect has the localised hole. It is shared by two Se, which close from 3.82 to 3.53 Å and hold 44% and 29% of its orbital.", "At a charge of +1 it or the atoms near it can rearrange, but the best such structure that was found misses being stable by 0.07 eV where it comes nearest: it has 3 Se at 2.40 to 2.47 Å and 1 S at 2.47 Å, where Mg had 1 S at 2.45 Å and 3 Se at 2.51 Å, and 2 S atoms have moved 1.0 to 1.1 Å off their sites, and two S have formed a bond of 2.13 Å.", "These energies put the crystal 86 meV per atom above its competing phases of other formulas, so it is taken as level with them, which narrows the chemical potentials' range or fixes them.", "At a charge of 0 the defect can capture an electron from the conduction-band bottom, which frees 2.00 eV. The atoms then move, by 3.7 amu^½ Å in mass-weighted distance, and give 0.50 eV to phonons, so the emission peaks at 1.51 eV. Of that relaxation, 0.13 eV is the correction for the cell's size, mostly for the ions' polarisation beyond it. The motion and its forces are only those within the cell. By the forces that set off that motion, the phonons' mean energy is 32 meV, and so the Huang–Rhys factor is 16. That makes the band 0.30 eV wide at half its height in the cold, and 0.40 eV at 300 K. The two states' parabolas cross 1.1 eV up, which is the classical barrier to capture without light. Any error in HSE06's gap passes into these energies. Stiff modes rule the phonons' mean energy, so the Huang–Rhys factor is a lower bound. In our tests in GaN, this method's emission peaks were 0.15 to 0.9 eV too low.", "With the Fermi level less than 1.25 eV below the conduction-band bottom its energy is below zero, so it would form until it had pushed the Fermi level back. No growth is in equilibrium with so unstable a crystal. Its own atoms' chemical potentials are on average 0.09 eV higher than those that are used, and one element's may be many times that, which would shift the formation energies, but not the levels.", "Only the nearest neighbours are listed, so longer bonds may be left out. HSE06 often makes so wide a gap too narrow, by a few tenths of an eV or, in the widest, by over 2 eV, so levels may lie further from one edge or both than is given, and one just inside the true gap may be missed. The edges' error also passes into the formation energies of charged states, and of those with a shallow or localised carrier."]}, "run_times": {"this_property": ["Our DFT code, r²SCAN single point (4 atoms, 144 k-points): 6 s on 4 vCPUs (AMD EPYC).", "Our DFT code, HSE06 single point (4 atoms, 144 k-points): 11 s on 16 vCPUs (AMD EPYC).", "Our DFT code, r²SCAN single point with band energies (4 atoms, 243 k-points, bands at 4 k-points): 6 s on 4 vCPUs (AMD EPYC).", "Our DFT code, r²SCAN DFPT Γ-point phonons, permittivity and Born charges with their ground state (4 atoms, 196 k-points, further k-points of its own for the field's response): 20 s on 4 vCPUs (AMD EPYC).", "pydefect, finite-size charge corrections, 26 runs: 2 to 4 s each on 4 vCPUs, summing to 74 s.", "Its runs, timed or not, include those on the perfect crystal, and any on an element, but not those behind its hull of competing phases."]}}